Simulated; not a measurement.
{"property": "energy of a planar fault", "host": "InN", "host_structure": "wurtzite", "fault": "I1 stacking fault on (0 0 0 1)", "condition": "2×10²⁰ free electrons per cm³", "series": ["The I1 stacking fault on (0 0 0 1) in wurtzite InN, by free carriers"], "definition": "The energy is the excess over the perfect crystal, for each unit of the fault's area. The carriers have a uniform background of opposite charge in place of dopants, in the neutral crystal's lattice. The smearing weakens their binding, and a deep level can draw only on the carriers of this short cell.", "method": "r²SCAN, with plane waves and PAW, in a periodic cell of 34 atoms with no vacuum, and one fault in its 49 Å. The stacking defines the structure, so none was searched for. The atoms and the cell relaxed along the normal, keeping the threefold symmetry. The plane waves faded out smoothly about a cutoff of 510 eV, with Gaussian smearing of 0.1 eV, and energies are taken to zero width. It was relaxed on 14×14×1 (generalised) k-points, and its energy is on 29×29×2 (generalised). The DFT code's search for lower electronic states ran on each final structure, on the coarser mesh, and included magnetic ones. HSE06, PBEsol and LDA repeated it as single points on r²SCAN's structures, at 480, 480 and 480 eV. The structures were scaled by 0.998 for PBEsol and 0.988 for LDA, which brings the pure host to that functional's own volume. HSE06 took the coarser mesh, and its energies add r²SCAN's change from that to the finer one. There is no spin–orbit coupling, and no vibration or temperature. Neighbours are listed out to 2.64 Å, or to 1.22 times the nearest one's distance if that is more.", "known_errors": "Against measured intrinsic, I2 and single Shockley faults in 20 semiconductors, the median error was 10% (6 mJ/m²) in r²SCAN, 11% in HSE06, 18% in PBEsol and 29% in LDA. r²SCAN missed by a factor of 1.7 to 4.6 in ZnO, where it was low, and in GaN, InN, BeO, ZnS and ZnSe, where it was high. Other stackings' energies weren't checked. Cells half as long again moved 14 faults' energies by 1.2 mJ/m² (0.5%) on average, and at most by 9 (2.5%). The effect of strain or of carriers hasn't been checked against measurements.", "fault_energy_mJ_per_m2": {"r2SCAN": 40.2, "HSE06": 48.3, "PBEsol": 32.9, "LDA": 32.7}, "agreement": "The methods agree on the sign. They span 15.6, or 40% of their mean size.", "at_the_fault_r2SCAN": {"energy_for_each_cell_of_the_plane_meV": 27.4, "area_of_that_cell_ang2": 10.9, "on_the_coarser_mesh_mJ_per_m2": 39.3, "expansion_along_the_normal_ang": 0.02, "layers_by_cubic_or_hexagonal_stacking": "hhhhhhhhchhhhhhhh", "nearest_inequivalent_atoms": [{"element": "N", "height_ang": -4.65, "stacking": "hexagonal", "neighbours_ang": "3 In at 2.162, 1 In at 2.169", "bader_charge_e": -1.56}, {"element": "In", "height_ang": -3.95, "stacking": "hexagonal", "neighbours_ang": "3 N at 2.162, 1 N at 2.169", "bader_charge_e": 1.55}, {"element": "N", "height_ang": -1.78, "stacking": "hexagonal", "neighbours_ang": "3 In at 2.163, 1 In at 2.169", "bader_charge_e": -1.55}, {"element": "In", "height_ang": -1.09, "stacking": "cubic", "neighbours_ang": "3 N at 2.163, 1 N at 2.176", "bader_charge_e": 1.54}, {"element": "N", "height_ang": 1.09, "stacking": "cubic", "neighbours_ang": "3 In at 2.164, 1 In at 2.176", "bader_charge_e": -1.54}, {"element": "In", "height_ang": 1.78, "stacking": "hexagonal", "neighbours_ang": "3 N at 2.164, 1 N at 2.170", "bader_charge_e": 1.54}, {"element": "N", "height_ang": 3.95, "stacking": "hexagonal", "neighbours_ang": "3 In at 2.162, 1 In at 2.170", "bader_charge_e": -1.56}, {"element": "In", "height_ang": 4.65, "stacking": "hexagonal", "neighbours_ang": "3 N at 2.162, 1 N at 2.170", "bader_charge_e": 1.55}]}, "perfect_crystal_r2SCAN": {"space_group": "P6_3mc (186)", "unstrained_cell_to_which_the_indices_refer": {"a_ang": 3.548, "b_ang": 3.548, "c_ang": 5.722, "alpha": 90.0, "beta": 90.0, "gamma": 120.0}, "bulk_modulus_at_fixed_shape_and_sites_GPa": 140, "unstrained_gap_eV": 0.08, "atoms": [{"element": "N", "neighbours_ang": "3 In at 2.161, 1 In at 2.171", "bader_charge_e": -1.56}, {"element": "In", "neighbours_ang": "3 N at 2.161, 1 N at 2.171", "bader_charge_e": 1.55}]}, "structure_r2SCAN": {"space_group": "R3m (160)", "cell_ang": [[3.548, 0.0, 0.0], [1.774, 3.072, 0.0], [-1.774, 1.024, 48.658]], "atoms_ang": ["In 0.000 0.000 -0.010", "N 1.774 3.072 2.160", "In 3.548 2.048 2.851", "N 3.548 2.048 5.021", "In 1.774 3.072 5.712", "N 1.774 3.072 7.883", "In 3.548 2.048 8.574", "N 3.548 2.048 10.744", "In 1.774 3.072 11.435", "N 1.774 3.072 13.605", "In 3.548 2.048 14.297", "N 3.548 2.048 16.466", "In 1.774 3.072 17.158", "N 1.774 3.072 19.328", "In 3.548 2.048 20.020", "N 3.548 2.048 22.189", "In 1.774 3.072 22.885", "N 1.774 3.072 25.061", "In 1.774 1.024 25.758", "N 1.774 1.024 27.928", "In 1.774 3.072 28.620", "N 1.774 3.072 30.790", "In 1.774 1.024 31.481", "N 1.774 1.024 33.651", "In 1.774 3.072 34.342", "N 1.774 3.072 36.512", "In 1.774 1.024 37.203", "N 1.774 1.024 39.373", "In 1.774 3.072 40.064", "N 1.774 3.072 42.235", "In 1.774 1.024 42.925", "N 1.774 1.024 45.096", "In 1.774 3.072 45.786", "N 1.774 3.072 47.957"]}, "run_times": ["r²SCAN relaxation of the perfect crystal, in the DFT code (4 atoms): 14 s on 8 vCPUs (AMD EPYC).", "r²SCAN relaxation of a fault, with single points of it and of the perfect crystal, in the DFT code, in which at least one calculation stopped for want of memory (34 atoms): 1,230 s on 16 vCPUs (Intel Xeon 6975P-C).", "HSE06 single points on r²SCAN's structures, in the DFT code (34 atoms): 34 s on one H100.", "PBEsol search for the perfect crystal's volume, in the DFT code (4 atoms): 5 s on 8 vCPUs (AMD EPYC).", "PBEsol single points on r²SCAN's structures, in the DFT code (34 atoms): 436 s on 16 vCPUs (AMD EPYC 9755).", "LDA search for the perfect crystal's volume, in the DFT code (4 atoms): 6 s on 8 vCPUs (AMD EPYC).", "LDA single points on r²SCAN's structures, in the DFT code (34 atoms): 418 s on 16 vCPUs (Intel Xeon 6975P-C)."]}